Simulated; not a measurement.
{"material": "amorphous SiO₂/largely crystalline HfO₂ with an oxide layer of 50% P and 50% W", "family": "dipole layers between amorphous silica and largely crystalline hafnia", "design": {"dopant": "W", "codopant": "P", "share": 50}, "added_cations_1e14_per_cm2": {"P": 3.63, "W": 3.63}, "method": "Learned potentials made this structure. NEP89 quenched the two films, and PET-MAD relaxed them, and then, with every mass set to 25 u, melted the middle of the stack at 5000 K, held it at 3200 K for 4.5 ps, cooled it to 1400 K in 9 ps and then to 100 K, and relaxed it. r²SCAN at 500 eV (PAW, Γ point, dipole correction) then relaxed it for up to 12 steps, towards 0.12 eV/Å. Atoms tagged 0 stayed where the potentials put them, and those tagged 2 moved as one body. The undoped stacks' and crystalline oxides' values were calculated beforehand in the DFT code, with the same PAW files. A threshold shift is the vacuum step of a blank, which is the same stack with a layer of HfO₂, less this stack's. In trials with P alone, no chain of bonds joined the silica to the hafnia in 3 of 16 cells. The shift of such a cell is that of two separate faces with the oxide between them, and not of a bonded gate stack.", "check_against_measurements": "This method missed its check: for six elements, differences between mean shifts were 0.32 V off, where 0.25 was allowed and predicting no change gives 0.44. That supports a large change's direction, and not its size. The other quantities are unchecked. No measured shift was compared for P. No measured shift was compared for W.", "limits": "There is no silicon channel, gate metal or fixed charge, and the layer was put at the interface by hand. The potentials have no explicit long-range electrostatics. PET-MAD's energies favour large dipoles more than r²SCAN's do, so it probably exaggerates differences between layers. The slab's free faces can set its gap. The melt's height is fixed by an assumed volume for each oxide, which the added thickness mostly repeats.", "note": "This is one small glass. Its step scatters from glass to glass by 0.6 to 1.2 V, depending on the layer, so only the mean of many is a prediction. A state's shares are as the DFT code divides it among the atoms, and another division would give other shares.", "zero_of_the_shifts": "The blank only adds HfO₂ to HfO₂, which should shift nothing, yet its vacuum step lies 0.26 ± 0.05 V from that of the stack with no layer, for an unknown cause. So the zero of these shifts is unsure by about that much, and those from the blank were mostly more negative than the measured ones.", "threshold_shift_of_all_cells_V": {"mean": -0.335, "standard_error": 0.097, "cells": 124, "mean_from_the_stack_with_no_layer": -0.058}, "r2SCAN": {"vacuum_step_hafnia_less_silica_eV": 0.639, "slab_gap_eV": 3.052, "highest_filled_state_shares": {"O": 0.95, "Si": 0.0, "Hf": 0.05, "P": 0.0, "W": 0.0}, "lowest_empty_state_shares": {"O": 0.4, "Si": 0.0, "Hf": 0.09, "P": 0.02, "W": 0.49}, "threshold_shift_V": -1.186, "largest_force_left_eV_per_angstrom": 3.159, "dopants": {"P": {"effective_coordination_number": 3.72, "oxygen_bond_angstrom": 1.518, "share_of_its_oxygens_on_Si": 0.2, "share_of_its_oxygens_on_Hf": 0.67}, "W": {"effective_coordination_number": 4.05, "oxygen_bond_angstrom": 1.8, "share_of_its_oxygens_on_Si": 0.0, "share_of_its_oxygens_on_Hf": 0.67}}, "Si_O_Si_bridges": 46, "oxygens_on_one_Si": 4, "O_O_bonds": 0}, "structure_from_the_learned_potentials": {"cell_angstrom": [10.5, 10.5, 31.0], "elements": "O O Si Si O O O O O Si O O O Si Si Si O O Si O Si O O Si O Si O Si O O O O O O O Si Si O Si O Si Si Si O O O Si Si O Si O O O O Si O O Si O O O O O O Si O O O O O Si O Hf O O O O Hf Hf Hf O O O O O Hf O Hf O Hf O O O O Hf Hf O O Hf O O O Hf Hf Hf O O O O Hf O O Hf O O Hf Hf O O O O O O O O Hf O Hf O O O O Hf O O O Hf Hf O Hf O O Hf O O P P O P O O P O O O O O O O W O O O O O O W O O O O O W W", "tags": "010111000101001111101011001110110110000000100001010000011011101101010011221212221111212121112222121211121222112221121122122111121112122122211212111111111111111111111111111111", "positions_angstrom": [[4.548, 9.423, 6.456], [9.866, 3.499, 9.517], [1.286, 8.733, 9.065], [0.664, 2.595, 9.904], [9.717, 1.298, 17.189], [3.681, 1.048, 11.005], [8.358, 1.677, 8.626], [8.595, 7.397, 7.919], [8.01, 4.345, 7.731], [4.433, 6.552, 10.425], [7.079, 8.586, 5.966], [0.58, 1.589, 11.167], [4.397, 6.359, 8.842], [4.321, 5.8, 7.346], [5.418, 8.651, 12.165], [4.109, 0.87, 12.573], [8.796, 8.746, 9.948], [7.683, 5.609, 12.737], [8.867, 6.302, 11.904], [0.946, 1.65, 8.608], [9.366, 7.38, 9.301], [2.76, 8.645, 8.377], [5.96, 1.417, 9.873], [4.366, 3.447, 13.702], [8.089, 6.135, 5.74], [7.242, 4.876, 6.386], [6.846, 9.253, 11.677], [4.448, 2.02, 9.925], [4.658, 9.886, 12.867], [6.336, 0.711, 5.484], [4.536, 8.108, 10.9], [3.114, 5.822, 11.031], [6.229, 2.314, 7.523], [5.698, 7.388, 13.166], [9.089, 3.061, 12.647], [0.662, 1.818, 6.997], [0.393, 9.435, 6.39], [3.767, 2.085, 8.458], [6.037, 2.273, 5.926], [2.039, 2.406, 6.421], [8.977, 3.139, 8.195], [6.831, 1.205, 8.524], [0.37, 0.04, 11.515], [0.237, 0.528, 6.091], [6.647, 10.227, 7.903], [4.456, 2.57, 5.785], [3.451, 2.866, 7.04], [8.422, 9.082, 11.471], [1.895, 8.942, 5.948], [3.042, 4.214, 11.196], [9.952, 2.892, 6.912], [6.951, 3.549, 5.414], [3.434, 4.455, 7.322], [9.718, 8.455, 5.797], [8.378, 7.651, 6.332], [4.355, 3.53, 10.506], [1.755, 3.679, 10.388], [3.227, 8.516, 6.803], [9.273, 10.4, 11.762], [2.262, 7.162, 14.399], [0.928, 10.168, 13.01], [3.613, 6.975, 6.476], [5.385, 4.717, 13.577], [5.722, 5.822, 11.108], [6.135, 9.835, 6.405], [8.864, 6.186, 10.304], [0.512, 7.299, 9.241], [9.001, 7.834, 12.369], [0.296, 9.447, 8.003], [5.799, 5.492, 6.78], [6.068, 5.864, 12.697], [1.144, 9.557, 10.472], [1.493, 0.184, 24.056], [5.328, 8.938, 23.577], [6.725, 6.997, 21.772], [0.125, 0.188, 25.529], [0.96, 3.83, 17.199], [9.33, 1.933, 25.157], [1.492, 7.184, 24.055], [9.33, 8.932, 25.159], [0.194, 8.601, 16.431], [4.886, 8.273, 19.608], [1.33, 0.246, 21.982], [6.489, 2.045, 20.037], [5.373, 7.187, 25.535], [4.972, 5.208, 21.487], [8.185, 0.183, 25.585], [0.223, 5.299, 21.471], [2.605, 1.934, 23.773], [7.759, 3.681, 20.287], [1.284, 3.691, 21.996], [9.347, 3.762, 21.535], [0.126, 7.187, 25.53], [8.185, 3.684, 25.584], [4.077, 8.932, 25.16], [6.742, 7.184, 24.061], [2.098, 9.049, 20.267], [0.078, 5.44, 23.572], [5.136, 1.908, 21.501], [7.853, 1.934, 23.773], [1.557, 6.322, 16.93], [3.971, 0.334, 21.029], [4.628, 2.336, 16.981], [1.493, 3.684, 24.056], [0.222, 9.128, 21.434], [8.184, 7.183, 25.586], [5.374, 0.186, 25.534], [7.854, 5.435, 23.772], [3.919, 1.054, 18.256], [2.544, 0.5, 19.543], [7.856, 8.933, 23.773], [5.374, 3.686, 25.535], [4.077, 5.433, 25.161], [8.938, 1.98, 19.964], [8.401, 9.79, 16.397], [4.078, 1.933, 25.162], [5.623, 6.782, 18.441], [0.845, 7.215, 21.896], [0.078, 8.938, 23.573], [5.327, 5.439, 23.578], [6.536, 3.756, 21.974], [0.125, 3.685, 25.528], [2.932, 3.685, 25.584], [0.72, 1.392, 14.884], [9.758, 9.63, 19.133], [0.038, 2.01, 21.398], [3.402, 3.666, 17.908], [6.742, 0.183, 24.062], [6.583, 0.312, 21.948], [8.324, 4.27, 18.41], [1.268, 1.891, 19.842], [2.933, 0.184, 25.584], [10.274, 2.866, 16.129], [0.078, 1.939, 23.571], [2.606, 8.934, 23.769], [3.653, 6.101, 18.46], [9.329, 5.434, 25.158], [6.741, 3.684, 24.061], [5.326, 1.939, 23.577], [7.844, 0.359, 20.438], [7.375, 7.411, 19.313], [2.932, 7.184, 25.583], [3.893, 8.645, 21.179], [2.605, 5.434, 23.771], [8.818, 6.004, 20.752], [9.966, 4.091, 13.16], [7.87, 7.225, 20.744], [6.72, 5.575, 16.955], [1.617, 0.37, 14.214], [3.48, 8.158, 16.736], [4.03, 3.09, 15.217], [7.476, 4.269, 17.136], [6.922, 10.206, 18.689], [1.438, 10.423, 17.799], [3.05, 3.826, 12.773], [0.296, 4.03, 14.376], [6.445, 3.115, 17.217], [9.422, 0.25, 21.665], [1.29, 5.185, 19.64], [1.991, 7.901, 15.924], [4.012, 3.524, 21.248], [5.991, 5.197, 19.742], [3.753, 6.771, 21.664], [2.131, 9.814, 15.14], [10.195, 5.415, 12.433], [2.805, 1.105, 13.542], [6.716, 9.842, 16.981], [8.645, 8.496, 21.12], [5.71, 0.591, 16.177], [6.078, 8.199, 16.888], [8.494, 3.896, 16.002], [5.053, 2.11, 13.005], [10.243, 10.057, 17.49], [2.216, 5.046, 18.125]]}, "structure_after_r2SCAN": {"cell_angstrom": [10.5, 10.5, 31.0], "elements": "O O Si Si O O O O O Si O O O Si Si Si O O Si O Si O O Si O Si O Si O O O O O O O Si Si O Si O Si Si Si O O O Si Si O Si O O O O Si O O Si O O O O O O Si O O O O O Si O Hf O O O O Hf Hf Hf O O O O O Hf O Hf O Hf O O O O Hf Hf O O Hf O O O Hf Hf Hf O O O O Hf O O Hf O O Hf Hf O O O O O O O O Hf O Hf O O O O Hf O O O Hf Hf O Hf O O Hf O O P P O P O O P O O O O O O O W O O O O O O W O O O O O W W", "tags": "010111000101001111101011001110110110000000100001010000011011101101010011221212221111212121112222121211121222112221121122122111121112122122211212111111111111111111111111111111", "positions_angstrom": [[4.548, 9.423, 6.456], [9.891, 3.516, 9.49], [1.286, 8.733, 9.065], [0.68, 2.614, 9.911], [10.708, 1.186, 17.112], [3.688, 0.994, 11.01], [8.358, 1.677, 8.626], [8.595, 7.397, 7.919], [8.01, 4.345, 7.731], [4.5, 6.501, 10.43], [7.079, 8.586, 5.966], [0.594, 1.592, 11.139], [4.397, 6.359, 8.842], [4.321, 5.8, 7.346], [5.504, 8.591, 12.131], [4.221, 0.797, 12.558], [8.835, 8.75, 9.945], [7.784, 5.616, 12.726], [9.005, 6.305, 11.968], [0.946, 1.65, 8.608], [9.37, 7.365, 9.316], [2.76, 8.645, 8.377], [5.957, 1.39, 9.863], [4.544, 3.346, 13.669], [8.089, 6.135, 5.74], [7.242, 4.876, 6.386], [6.915, 9.222, 11.65], [4.442, 1.976, 9.933], [4.756, 9.817, 12.831], [6.336, 0.711, 5.484], [4.62, 8.062, 10.863], [3.211, 5.765, 11.087], [6.229, 2.314, 7.523], [5.775, 7.326, 13.117], [9.543, 3.278, 12.811], [0.662, 1.818, 6.997], [0.393, 9.435, 6.39], [3.767, 2.085, 8.458], [6.037, 2.273, 5.926], [2.039, 2.406, 6.421], [8.977, 3.139, 8.195], [6.831, 1.205, 8.524], [0.428, 0.058, 11.533], [0.237, 0.528, 6.091], [6.647, 10.227, 7.903], [4.456, 2.57, 5.785], [3.451, 2.866, 7.04], [8.492, 9.076, 11.482], [1.895, 8.942, 5.948], [3.097, 4.159, 11.24], [9.952, 2.892, 6.912], [6.951, 3.549, 5.414], [3.434, 4.455, 7.322], [9.718, 8.455, 5.797], [8.378, 7.651, 6.332], [4.387, 3.489, 10.497], [1.789, 3.675, 10.423], [3.227, 8.516, 6.803], [9.34, 10.388, 11.799], [2.482, 7.625, 13.996], [1.058, 10.27, 13.009], [3.613, 6.975, 6.476], [5.494, 4.656, 13.497], [5.824, 5.779, 11.046], [6.135, 9.835, 6.405], [8.959, 6.176, 10.357], [0.512, 7.299, 9.241], [9.092, 7.854, 12.377], [0.296, 9.447, 8.003], [5.799, 5.492, 6.78], [6.179, 5.813, 12.642], [1.167, 9.558, 10.469], [2.581, 0.058, 24.073], [6.416, 8.812, 23.594], [7.891, 6.862, 21.786], [1.212, 0.062, 25.546], [1.679, 3.966, 17.126], [10.418, 1.808, 25.173], [2.58, 7.058, 24.072], [10.418, 8.807, 25.176], [0.754, 8.215, 16.694], [5.885, 8.19, 19.7], [2.377, 0.155, 22.002], [7.474, 2.023, 19.991], [6.461, 7.061, 25.552], [6.022, 5.084, 21.542], [9.272, 0.058, 25.601], [1.269, 5.14, 21.486], [3.693, 1.808, 23.789], [8.809, 3.627, 20.288], [2.339, 3.588, 21.981], [10.385, 3.61, 21.606], [1.213, 7.061, 25.546], [9.272, 3.559, 25.6], [5.165, 8.807, 25.177], [7.829, 7.058, 24.078], [3.17, 8.868, 20.441], [1.165, 5.314, 23.588], [6.204, 1.807, 21.513], [8.941, 1.809, 23.79], [2.651, 6.209, 16.537], [5.013, 0.27, 21.001], [5.231, 2.169, 16.862], [2.58, 3.558, 24.072], [1.335, 8.922, 21.547], [9.272, 7.058, 25.602], [6.461, 0.06, 25.55], [8.941, 5.309, 23.789], [4.546, 0.906, 18.132], [3.441, 0.33, 19.662], [8.943, 8.808, 23.79], [6.461, 3.56, 25.552], [5.165, 5.308, 25.178], [9.951, 1.937, 19.956], [9.069, 9.804, 16.275], [5.166, 1.807, 25.179], [6.584, 6.722, 18.522], [1.987, 7.009, 21.966], [1.166, 8.813, 23.589], [6.415, 5.313, 23.594], [7.611, 3.645, 21.976], [1.212, 3.56, 25.544], [4.02, 3.559, 25.6], [0.93, 1.756, 14.624], [9.997, 9.656, 18.915], [1.032, 1.845, 21.42], [4.124, 3.551, 17.913], [7.83, 0.057, 24.078], [7.684, 0.217, 21.9], [9.128, 3.863, 18.161], [2.258, 1.81, 19.878], [4.02, 0.058, 25.6], [10.82, 2.969, 16.273], [1.165, 1.813, 23.587], [3.694, 8.809, 23.786], [4.603, 6.051, 18.286], [10.417, 5.308, 25.174], [7.829, 3.559, 24.078], [6.414, 1.814, 23.594], [8.81, 0.343, 20.261], [8.388, 7.364, 19.341], [4.02, 7.058, 25.599], [4.993, 8.574, 21.327], [3.693, 5.309, 23.788], [9.761, 5.651, 20.53], [10.375, 4.306, 13.375], [8.983, 6.999, 20.695], [7.529, 5.509, 17.009], [1.678, 0.516, 14.223], [3.935, 8.567, 16.161], [4.375, 2.926, 15.195], [8.114, 4.112, 17.022], [7.535, 10.326, 18.577], [2.042, 10.027, 18.224], [3.165, 3.714, 12.802], [0.755, 4.325, 14.535], [6.974, 3.077, 17.111], [10.483, 0.015, 21.407], [2.23, 5.231, 19.532], [2.468, 7.914, 15.726], [5.055, 3.418, 21.348], [6.977, 5.124, 19.768], [4.868, 6.685, 21.746], [1.802, 10.093, 15.429], [10.379, 5.637, 12.611], [3.032, 0.961, 13.652], [7.404, 9.831, 16.907], [10.02, 8.025, 21.102], [6.321, 0.508, 16.058], [6.778, 8.165, 16.943], [8.978, 3.784, 15.766], [5.197, 2.041, 12.885], [10.959, 9.884, 17.473], [3.11, 5.042, 17.996]]}, "run_times": ["melt and quench of 2 cells with the learned potential PET-MAD, 64 runs (174 atoms): 2,220 to 6,675 s each on 4 vCPUs (AMD EPYC, Intel Xeon).", "r²SCAN relaxation, 128 runs (174 atoms): 137 to 687 s each on 16 vCPUs (AMD EPYC, Intel Xeon).", "HSE06 single point, 4 runs (174 atoms): 412 to 804 s each on 16 vCPUs (AMD EPYC, Intel Xeon)."]}